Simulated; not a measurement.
{"formula": "Mg4Al5", "space_group": "P6_3/mmc", "property": "optical response and colour of a metal", "method": {"name": "r²SCAN", "program": "dft", "known_error": "In our tests on 21 metals, its reflectance near 633 nm missed the measured one by 4 percentage points in the median, but by 19 to 28 in copper, TiN and AuAl₂, and in an earlier test by 38 in VN."}, "notes": ["The spectrum is that of independent particles, without local fields or spin–orbit coupling. The free electrons' damping isn't calculated, but taken as 0.1 eV. The transitions between bands are smeared by 0.1 eV, and their lifetimes, which would smooth peaks and dips, are left out.", "A reflectance is a flat surface's at normal incidence, and the colour is that of its mirror reflection in daylight. They and ε are means over polarisations. The film is free-standing and has that mean ε, and the sunlight is AM1.5G. The sphere is far smaller than the wavelength, and a value for a range is a mean over photon energy.", "The lowest plasmon is taken as the first energy at which ε₁ rises through zero with an ε₂ under 2, or under 5 if that zero is sharp. The strongest peak of energy loss can lie far higher. Over 8 eV ε₁ often grazes zero, so the plasmon can be many eV wide, and another zero could have counted. Its energy hasn't been tested against measurement."], "structure": {"cell": {"a": 5.247, "c": 15.713}, "sites": [["Mg", "4e", 0, 0, 0.1495], ["Mg", "4f", "1/3", "2/3", 0.0735], ["Al", "4f", "1/3", "2/3", 0.606], ["Al", "6h", 0.4978, 0.9956, 0.25]], "relaxed_in": "r²SCAN", "starting_structure": "a guess, made by putting other elements into another crystal's structure, and relaxing or resizing it with learned potentials"}, "values": {"unscreened_plasma_energy_of_free_electrons_eV": 5.54, "least_unscreened_plasma_energy_over_polarisations_eV": 4.42, "polarisation_of_plasmon_and_onset": "across c", "lowest_plasmon_eV": 13.08, "interband_onset_eV": null, "reflectance_percent": {"450 nm": 77, "550 nm": 79, "633 nm": 80, "650 nm": 79}, "permittivity_at_633_nm": {"ε1": -31, "ε2": 31}, "interband_ε2": {"0.5 eV": 83, "0.75 eV": 86, "1 eV": 65, "1.25 eV": 50, "1.5 eV": 46, "2 eV": 28, "3 eV": 11, "5 eV": 1.7}, "plasmonic_quality_−ε1/ε2_at_633_nm": 0.97, "colour_CIELAB": {"L*": 91, "a*": 0, "b*": 2, "C*": 2}, "sunlight_absorbed_by_an_opaque_piece_percent": 22, "daylight_through_a_10_nm_film_percent": 14, "width_of_hyperbolic_range_eV": 0.0, "absorption_of_a_small_sphere_in_water_um2_per_um3": {"400 to 700 nm": 7.6, "700 to 1350 nm": 2.3}, "mean_interband_ε2_from_800_to_2500_nm": 65}, "ground_state": {"method": "r²SCAN", "program": "dft", "energy_above_hull_meV_per_atom": 88, "magnetic_order": "none"}, "notes_on_the_results": {"notes": ["The free electrons' plasma energy is 5.54 eV (6.0 across c and 4.4 along c). The plasmon is given for light polarised across c, where the crystal conducts best. With the transitions between bands, the lowest plasmon lies at 13.08 eV, where that polarisation's ε₁ rises through zero and ε₂, with the free electrons' part, is 0.06.", "For light polarised across c, the ε₂ of the transitions between bands is already over 1 at 0.3 eV, the lowest energy that is looked at, so no onset is given. A clear window, in which it stays under 1 just above the plasmon, is looked for only where the plasmon lies under 5 eV.", "At 633 nm, depending on the polarisation, it reflects 81% across c and 77% along c, a contrast of 4 points.", "The absorption of a small sphere of it in water has no strong, clear peak between 0.5 and 5 eV, but rises to 96 μm² per μm³ by 5 eV. The sphere's plasmon needs ε₁ near −3.5 and a small ε₂.", "From 0.53 eV to 1.15 eV, ε₁ is negative for one polarisation and positive for another. But to count as hyperbolic it has to be larger in size than ε₂ in both, and no such range is 0.05 eV wide. Within that stretch it comes nearest at 0.66 eV, where ε is −72 + 105i across c and 22 + 70i along c."]}, "run_times": {"this_property": ["r²SCAN single point with independent-particle optics (18 atoms, 243 k-points, 165 bands, k·p interpolation between the k-points): 2.1 min on 4 vCPUs (AMD EPYC)."]}}